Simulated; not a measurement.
{"formula": "Sc3AuN", "space_group": "Imma", "property": "Bader charges", "method": {"name": "r²SCAN, with Bader's analysis of the density", "program": "our DFT code", "known_error": "In our tests on over 100 crystals, our DFT code's and VASP's mean charges of an element differed by 0.01 e in the median, and by about 0.3 e at most, in perchlorates, where our DFT code's match a calculation with all the electrons."}, "notes": ["A Bader charge is not an oxidation state: in a salt it's usually smaller, and in an alloy it also counts how the atoms share the space.", "Our own script averages the atoms' charges, and gives any maximum of the density on a bond between two like atoms of a non-metal or metalloid to those atoms.", "Electrons between the atoms, as in an electride, count as an atom's unless the density has a maximum there.", "The values leave out spin–orbit coupling."], "structure": {"cell": {"a": 6.224, "b": 8.709, "c": 6.215}, "sites": [["Sc", "4e", 0, 0.25, 0.0696], ["Sc", "8g", 0.25, 0.5362, 0.25], ["Au", "4e", 0, 0.25, 0.5067], ["N", "4a", 0, 0, 0]], "relaxed_in": "r²SCAN", "starting_structure": "a calculated one from the Open Quantum Materials Database"}, "values": {"mean_charges_e": {"Sc": 1.61, "Au": -2.81, "N": -2.01}, "mean_basin_volumes_Å3": {"Sc": 11.0, "Au": 36.7, "N": 14.4}}, "ground_state": {"method": "r²SCAN", "program": "our DFT code", "energy_above_hull_meV_per_atom": 0, "magnetic_order": "none"}, "run_times": {"this_property": ["Our DFT code, r²SCAN single point with Bader charges (10 atoms, 8×8×8 k-mesh): 29 s on 4 vCPUs (AMD EPYC)."]}}